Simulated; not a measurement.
{"material": "amorphous Hf₀.₇Nb₀.₃O₂.₁₅ on GaN", "family": "amorphous insulators on GaN and silicon carbide", "design": {"channel": "GaN", "host": "Hf", "guest": "Nb", "share": 0.3, "nitrogen": 0}, "what": "one cell of amorphous Hf₀.₇Nb₀.₃O₂.₁₅", "formula": "Hf23Nb10O71", "method": "Quenched from the melt with the learned potential PET-MAD, which also gave the vibrations, and relaxed with its cell in r²SCAN (our DFT code). The gap with vibrations is from one snapshot, so its difference from the gap at rest is noisy. A gap is at Γ. It passes over one filled level for every 20 anions, and up to as many empty ones that are spread over fewer than ten atoms. The optical permittivity is from r²SCAN in VASP.", "check_against_measurements": {"summary": "Barriers for holes were compared with 18 photoemission values from three groups, mostly of simple oxides on GaN. A change of insulator within one group's values was 0.63 eV off, against 1.03 eV for predicting no change, but among the metal oxides alone it was hardly better than predicting no change. Barriers for electrons failed the same check (1.6 eV off, no better than no change), and oxynitrides, the interface's own dipole and the other properties are unchecked.", "properties": {"barrier for holes": {"bar": "missed, with an error in a change of 0.63 eV, where 0.5 was allowed and predicting no change gives 1.03", "least_change_taken_as_resolved": "0.65 eV"}}, "failed": {"barrier for electrons": "an error in a change of 1.63 eV, against a bar of 0.50 and 1.60 for predicting no change"}}, "known_limit": "Against 12 measured cases on GaN and SiC, ten of this method's conduction edges were within about 0.8 eV, as often high as low. MgO's was about 3 eV too low, and that of an oxide of Al and Ti 1.5 eV too high. So a change in the barrier for electrons between insulators was no better than predicting none.", "caveats": ["By our own rule, a cell is partly crystallised if its cations' strongest Bragg peak is over half a perfect crystal's. Glassy ones have 0.15 to 0.4 of it, and some lie between.", "The hybrid's gaps of these glasses can miss those of real films by about 2 eV either way. Silica's is 9.9 eV against a measured 8.9 (Afanas'ev and Stesmans, 2000), and MgO's barriers on GaN are 2.3 eV for holes and 0.1 for electrons, against a measured 1.2 and 2.8 (Supardan and colleagues, 2019)."], "quench_ps": 14.1, "partly_crystallised": false, "density_g_cm3": 7.595, "optical_permittivity_zz": 4.385, "gap_ev": {"r2scan": 3.735, "hse06": 4.828, "dielectric_dependent_pbe0": 5.394, "dielectric_dependent_pbe0_with_vibrations": 5.327}, "cations": {"Hf": {"anions_around": 6.652, "median_bond_angstrom": 2.128}, "Nb": {"anions_around": 5.9, "median_bond_angstrom": 1.991}}, "largest_force_left_ev_angstrom": 0.052, "structure_from_learned_potential": {"lattice_angstrom": [[11.057, 0.0, 0.0], [0.0, 11.057, 0.0], [0.0, 0.0, 11.057]], "sites_fractional": [["Hf", 0.3284, 0.7463, 0.7717], ["Hf", 0.2573, 0.3069, 0.2438], ["O", 0.3391, 0.6799, 0.434], ["O", 0.9094, 0.8551, 0.9958], ["O", 0.4015, 0.8177, 0.6109], ["O", 0.6141, 0.336, 0.067], ["O", 0.0069, 0.9678, 0.8265], ["Nb", 0.7771, 0.907, 0.5633], ["O", 0.3243, 0.3536, 0.6093], ["O", 0.9515, 0.0975, 0.1119], ["Hf", 0.7426, 0.1711, 0.4368], ["O", 0.0857, 0.4089, 0.9709], ["O", 0.2201, 0.8936, 0.823], ["Nb", 0.1454, 0.3884, 0.6548], ["Hf", 0.336, 0.0089, 0.0344], ["Hf", 0.1714, 0.5587, 0.045], ["O", 0.8672, 0.5785, 0.6057], ["O", 0.0148, 0.6531, 0.0379], ["O", 0.7651, 0.1967, 0.0137], ["O", 0.7087, 0.2216, 0.792], ["O", 0.4113, 0.5904, 0.9892], ["Hf", 0.0623, 0.7976, 0.9019], ["Hf", 0.0967, 0.1404, 0.463], ["O", 0.7635, 0.5505, 0.1449], ["Nb", 0.6313, 0.1415, 0.1234], ["O", 0.5899, 0.4267, 0.4], ["O", 0.4096, 0.3115, 0.8895], ["Nb", 0.6585, 0.8015, 0.8641], ["O", 0.9239, 0.8347, 0.5426], ["O", 0.8516, 0.4148, 0.9365], ["O", 0.5396, 0.3912, 0.6226], ["O", 0.6095, 0.6239, 0.5444], ["O", 0.3973, 0.8505, 0.0651], ["O", 0.1849, 0.7585, 0.6412], ["Hf", 0.2293, 0.2844, 0.9174], ["O", 0.5629, 0.4592, 0.8785], ["Hf", 0.0206, 0.6763, 0.5606], ["Nb", 0.2504, 0.8433, 0.5043], ["O", 0.3682, 0.9232, 0.4041], ["O", 0.2424, 0.4346, 0.8041], ["O", 0.5579, 0.0276, 0.2482], ["O", 0.5475, 0.7583, 0.2866], ["Nb", 0.4215, 0.4256, 0.7434], ["Hf", 0.9797, 0.3851, 0.3458], ["O", 0.2094, 0.6787, 0.9085], ["O", 0.098, 0.328, 0.5009], ["O", 0.4024, 0.587, 0.7217], ["Hf", 0.4727, 0.705, 0.1283], ["O", 0.2705, 0.6454, 0.1801], ["O", 0.2612, 0.0977, 0.8918], ["O", 0.3086, 0.4358, 0.3697], ["O", 0.7772, 0.0687, 0.6123], ["O", 0.1266, 0.4555, 0.223], ["Hf", 0.9591, 0.2863, 0.0367], ["O", 0.0982, 0.2267, 0.2885], ["Hf", 0.8843, 0.5447, 0.7889], ["Nb", 0.1428, 0.0457, 0.7536], ["O", 0.7364, 0.4527, 0.7442], ["O", 0.767, 0.2958, 0.5704], ["O", 0.5254, 0.5171, 0.1754], ["Hf", 0.2061, 0.5901, 0.3419], ["O", 0.7047, 0.9595, 0.8851], ["O", 0.1535, 0.9448, 0.071], ["Hf", 0.7092, 0.4748, 0.5521], ["O", 0.9946, 0.6947, 0.7686], ["O", 0.4371, 0.2653, 0.2697], ["O", 0.6936, 0.2309, 0.2669], ["O", 0.0945, 0.001, 0.34], ["O", 0.1403, 0.5442, 0.6126], ["Hf", 0.445, 0.3355, 0.4597], ["Nb", 0.7, 0.3467, 0.8959], ["Hf", 0.694, 0.4224, 0.2429], ["O", 0.7331, 0.0008, 0.1181], ["O", 0.2819, 0.1896, 0.4246], ["O", 0.8227, 0.7848, 0.2328], ["O", 0.6399, 0.8662, 0.4637], ["O", 0.1656, 0.223, 0.7518], ["O", 0.9207, 0.2104, 0.4175], ["O", 0.7773, 0.6656, 0.8879], ["O", 0.6375, 0.759, 0.0467], ["O", 0.9778, 0.3805, 0.7194], ["O", 0.1394, 0.2153, 0.0692], ["Hf", 0.8573, 0.0275, 0.9625], ["Hf", 0.4196, 0.0876, 0.3503], ["Hf", 0.6905, 0.8912, 0.2741], ["Nb", 0.467, 0.4387, 0.0329], ["O", 0.3026, 0.3916, 0.0767], ["O", 0.4928, 0.1091, 0.0319], ["O", 0.0124, 0.1155, 0.6318], ["O", 0.9385, 0.1801, 0.8749], ["O", 0.198, 0.0006, 0.5885], ["O", 0.7874, 0.0016, 0.3872], ["Hf", 0.8742, 0.219, 0.6989], ["Hf", 0.506, 0.7405, 0.474], ["O", 0.8906, 0.3534, 0.1877], ["O", 0.0327, 0.5565, 0.4095], ["Hf", 0.8297, 0.6968, 0.0799], ["O", 0.2923, 0.0937, 0.194], ["Nb", 0.1028, 0.0622, 0.182], ["O", 0.811, 0.4491, 0.3879], ["O", 0.1297, 0.7588, 0.4172], ["O", 0.7167, 0.8187, 0.6957], ["O", 0.4953, 0.7973, 0.8362], ["O", 0.5389, 0.1703, 0.4656]]}, "structure_after_r2scan": {"lattice_angstrom": [[10.999, -0.008, -0.084], [-0.008, 11.179, 0.099], [-0.084, 0.099, 10.973]], "sites_fractional": [["Hf", 0.328, 0.7495, 0.7667], ["Hf", 0.2571, 0.3088, 0.2454], ["O", 0.3335, 0.6854, 0.43], ["O", 0.9106, 0.8528, 0.9964], ["O", 0.3964, 0.8201, 0.6066], ["O", 0.6138, 0.3353, 0.067], ["O", 0.007, 0.9675, 0.8267], ["Nb", 0.7791, 0.9095, 0.5632], ["O", 0.3218, 0.3571, 0.6117], ["O", 0.9542, 0.0939, 0.1168], ["Hf", 0.7425, 0.1711, 0.4402], ["O", 0.0849, 0.4052, 0.9685], ["O", 0.2204, 0.8923, 0.8237], ["Nb", 0.1435, 0.3909, 0.6565], ["Hf", 0.3363, 0.0068, 0.0377], ["Hf", 0.174, 0.5558, 0.0372], ["O", 0.865, 0.5791, 0.6031], ["O", 0.0159, 0.6496, 0.0334], ["O", 0.7652, 0.1963, 0.015], ["O", 0.7054, 0.2257, 0.7912], ["O", 0.4069, 0.589, 0.9869], ["Hf", 0.0601, 0.7944, 0.8969], ["Hf", 0.101, 0.143, 0.4683], ["O", 0.7691, 0.5476, 0.1458], ["Nb", 0.6314, 0.1428, 0.1243], ["O", 0.5899, 0.4233, 0.3994], ["O", 0.4116, 0.3124, 0.8911], ["Nb", 0.6611, 0.8015, 0.8622], ["O", 0.9247, 0.8364, 0.5421], ["O", 0.8515, 0.4123, 0.9362], ["O", 0.5377, 0.3926, 0.6237], ["O", 0.6047, 0.6218, 0.5385], ["O", 0.3995, 0.8493, 0.0623], ["O", 0.1796, 0.7649, 0.633], ["Hf", 0.2303, 0.2818, 0.9187], ["O", 0.5618, 0.4635, 0.8794], ["Hf", 0.0172, 0.6756, 0.5542], ["Nb", 0.2421, 0.8473, 0.4936], ["O", 0.3693, 0.9246, 0.4025], ["O", 0.2435, 0.4344, 0.8071], ["O", 0.559, 0.0303, 0.2517], ["O", 0.5449, 0.7614, 0.2846], ["Nb", 0.4208, 0.4305, 0.7442], ["Hf", 0.9798, 0.3845, 0.3462], ["O", 0.2072, 0.6766, 0.9006], ["O", 0.1003, 0.3301, 0.501], ["O", 0.3984, 0.5896, 0.7181], ["Hf", 0.4756, 0.7035, 0.1253], ["O", 0.2695, 0.6418, 0.175], ["O", 0.2612, 0.0961, 0.8934], ["O", 0.3106, 0.4378, 0.3693], ["O", 0.7795, 0.0689, 0.6156], ["O", 0.1254, 0.4522, 0.2226], ["Hf", 0.959, 0.2835, 0.0379], ["O", 0.0998, 0.2232, 0.2908], ["Hf", 0.8834, 0.5453, 0.7888], ["Nb", 0.1435, 0.0454, 0.7547], ["O", 0.7337, 0.4561, 0.7441], ["O", 0.7659, 0.297, 0.5712], ["O", 0.5293, 0.5179, 0.174], ["Hf", 0.2056, 0.5897, 0.3383], ["O", 0.7062, 0.9579, 0.8854], ["O", 0.1563, 0.9455, 0.079], ["Hf", 0.7078, 0.4751, 0.5504], ["O", 0.9911, 0.6965, 0.7641], ["O", 0.4376, 0.2666, 0.2683], ["O", 0.6937, 0.2305, 0.2681], ["O", 0.1083, 0.9998, 0.352], ["O", 0.1359, 0.5475, 0.619], ["Hf", 0.4444, 0.3347, 0.4634], ["Nb", 0.6983, 0.3472, 0.8949], ["Hf", 0.6939, 0.4205, 0.2427], ["O", 0.7328, 0.0011, 0.1191], ["O", 0.2874, 0.1939, 0.4285], ["O", 0.8206, 0.7832, 0.2355], ["O", 0.6404, 0.8649, 0.464], ["O", 0.1636, 0.2251, 0.7531], ["O", 0.9222, 0.2104, 0.4219], ["O", 0.7785, 0.6642, 0.8881], ["O", 0.6391, 0.7551, 0.046], ["O", 0.9755, 0.3801, 0.7184], ["O", 0.1409, 0.213, 0.072], ["Hf", 0.8585, 0.0241, 0.9673], ["Hf", 0.4217, 0.0893, 0.3534], ["Hf", 0.6904, 0.8914, 0.2745], ["Nb", 0.4665, 0.4395, 0.0327], ["O", 0.3023, 0.391, 0.0763], ["O", 0.4917, 0.1105, 0.0327], ["O", 0.0129, 0.1159, 0.6342], ["O", 0.9374, 0.1764, 0.8771], ["O", 0.2011, 0.004, 0.592], ["O", 0.7865, 0.0027, 0.3898], ["Hf", 0.8746, 0.2188, 0.7006], ["Hf", 0.5025, 0.7439, 0.4729], ["O", 0.8901, 0.3484, 0.1876], ["O", 0.0329, 0.5545, 0.4075], ["Hf", 0.8319, 0.6951, 0.0827], ["O", 0.2958, 0.0923, 0.1969], ["Nb", 0.1076, 0.061, 0.1883], ["O", 0.8123, 0.4473, 0.3875], ["O", 0.1236, 0.7578, 0.4065], ["O", 0.7177, 0.818, 0.6947], ["O", 0.4966, 0.7951, 0.8332], ["O", 0.5418, 0.1712, 0.4691]]}, "run_times": ["r²SCAN and HSE06 on the channel's crystal in our DFT code (4 atoms): 11 s on 16 vCPUs (Intel Xeon).", "melt, quench and vibrations of the glass with PET-MAD, 6 runs (104 atoms): 2,087 to 2,902 s each on 4 vCPUs (AMD EPYC).", "r²SCAN relaxation of the glass in our DFT code, 6 runs (104 atoms): 132 to 905 s each on 16 vCPUs (AMD EPYC, Intel Xeon).", "levels of the glass in our DFT code, once with HSE06 and twice with dielectric-dependent PBE0, 6 runs (104 atoms): 396 to 592 s each on 16 vCPUs (AMD EPYC, Intel Xeon).", "melt and quench of the insulator on the channel with PET-MAD, 10 runs (281 atoms): 957 to 2,094 s each on 16 vCPUs (AMD EPYC).", "r²SCAN relaxation of the stack in our DFT code, 10 runs (371 atoms): 484 to 1,614 s each on 16 vCPUs (Intel Xeon)."]}